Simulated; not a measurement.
{"formula": "CuAuIn2Te4", "space_group": "I-4", "property": "phonon spectrum", "method": {"name": "harmonic phonons by finite displacements in r²SCAN+rVV10", "program": "The DFT code for the forces and phonopy 4.13 for the interpolation, with our own scripts for the force constants and sums", "known_error": "In our tests on crystals that r²SCAN makes metals without moments, the entropy at 298 K was typically 2% from the measured one and at worst 13% too low (13 crystals), the highest optical frequency at Γ, without any longitudinal shift, typically 4% and at worst 14% (14), and the zone's boundary wasn't tested."}, "notes": ["The force constants are from frozen waves at 4 distinct wavevectors, on a superlattice that is at least 12 Å across.", "The electrons are smeared by 0.15 eV, which weakens any anomaly that comes from the Fermi surface.", "The sums over the modes are given whether or not the crystal survives to each temperature, and leave out anharmonicity, thermal expansion and the electrons' part.", "The k-points can move a metal's low modes far: in our tests a denser mesh raised one by half in one metal, and made a large imaginary one real in another.", "An instability that the Fermi surface causes between the calculated wavevectors could be missed, as could a weak one to a uniform strain.", "The Debye temperature is that of a Debye spectrum with the same mean frequency, and can lie far from the usual one, which rests on the sound waves.", "The dispersion's lines are in the reciprocal axes of the conventional cell, and run from Γ up to the wave that doubles the primitive cell. A point with * is interpolated, which is least sure for the lowest branches, and can make a real mode imaginary.", "Wavevectors q are in the reciprocal axes of the conventional cell.", "The values leave out spin–orbit coupling.", "The remaining notes are on the crystal's structure and ground state.", "r²SCAN+rVV10 puts Cu's and Ag's filled d levels too high, so such a compound's gap is typically 0.6 to 1.1 eV too narrow, and can close."], "caution": "Some of these results are doubtful; see the notes after them.", "values": {"has_imaginary_modes": false, "highest_frequency_cm-1": 178, "optical_frequencies_at_gamma_cm-1": [29, 29, 40, 54, 54, 61, 107, 107, 115, 128, 132, 142, 153, 153, 156, 166, 166, 169, 170, 170, 176], "frequencies_at_zone_boundary_cm-1": {"q = (0, 0, 1)": [22, 22, 30, 37, 37, 43, 43, 49, 74, 87, 109, 109, 130, 140, 142, 157, 157, 165, 165, 165, 170, 173, 173, 178], "q = (1/2, 1/2, 0)": [23, 25, 26, 34, 35, 39, 51, 52, 90, 97, 99, 114, 124, 140, 141, 156, 159, 159, 165, 167, 167, 169, 173, 177], "q = (1/2, 0, 1/2)": [27, 29, 30, 40, 48, 50, 56, 58, 81, 89, 107, 108, 127, 129, 135, 153, 157, 162, 163, 169, 170, 174, 176, 177]}, "dispersion_cm-1": {"(ζ, 0, 0)": {"ζ = 0": [0, 0, 0, 29, 29, 40, 54, 54, 61, 107, 107, 115, 128, 132, 142, 153, 153, 156, 166, 166, 169, 170, 170, 176], "ζ = 1/4*": [19, 23, 29, 35, 41, 44, 50, 56, 62, 103, 107, 114, 128, 130, 138, 153, 155, 158, 163, 167, 170, 172, 174, 175], "ζ = 1/2*": [27, 29, 30, 41, 48, 49, 55, 59, 78, 93, 102, 111, 128, 129, 134, 153, 158, 160, 164, 169, 170, 174, 176, 177], "ζ = 3/4*": [25, 26, 30, 42, 45, 45, 48, 52, 78, 90, 105, 110, 128, 134, 137, 157, 161, 161, 166, 168, 169, 173, 175, 176], "ζ = 1": [22, 22, 30, 37, 37, 43, 43, 49, 74, 87, 109, 109, 130, 140, 142, 157, 157, 165, 165, 165, 170, 173, 173, 178]}, "(ζ, ζ, 0)": {"ζ = 0": [0, 0, 0, 29, 29, 40, 54, 54, 61, 107, 107, 115, 128, 132, 142, 153, 153, 156, 166, 166, 169, 170, 170, 176], "ζ = 1/8*": [14, 16, 26, 31, 36, 40, 51, 55, 62, 104, 108, 115, 129, 130, 139, 154, 155, 156, 164, 166, 169, 172, 173, 175], "ζ = 1/4*": [22, 27, 31, 33, 41, 47, 53, 58, 63, 98, 106, 114, 130, 132, 137, 153, 158, 158, 163, 167, 169, 173, 174, 175], "ζ = 3/8*": [23, 27, 29, 34, 41, 44, 49, 52, 81, 96, 102, 114, 127, 137, 139, 155, 158, 159, 163, 168, 169, 169, 174, 176], "ζ = 1/2": [23, 25, 26, 34, 35, 39, 51, 52, 90, 97, 99, 114, 124, 140, 141, 156, 159, 159, 165, 167, 167, 169, 173, 177]}, "(0, 0, ζ)": {"ζ = 0": [0, 0, 0, 29, 29, 40, 54, 54, 61, 107, 107, 115, 128, 132, 142, 153, 153, 156, 166, 166, 169, 170, 170, 176], "ζ = 1/4*": [11, 11, 21, 29, 29, 39, 52, 52, 59, 108, 108, 112, 129, 134, 140, 154, 154, 159, 166, 166, 168, 171, 171, 176], "ζ = 1/2*": [19, 19, 31, 31, 33, 45, 49, 49, 56, 105, 108, 108, 131, 137, 139, 155, 155, 164, 165, 165, 168, 172, 172, 177], "ζ = 3/4*": [22, 22, 31, 35, 35, 45, 45, 51, 63, 95, 109, 109, 130, 139, 141, 157, 157, 165, 165, 166, 169, 173, 173, 177], "ζ = 1": [22, 22, 30, 37, 37, 43, 43, 49, 74, 87, 109, 109, 130, 140, 142, 157, 157, 165, 165, 165, 170, 173, 173, 178]}}, "density_of_states": {"bin_width_cm-1": 10, "percent_of_modes": [0, 1, 11, 6, 9, 7, 1, 1, 2, 4, 6, 2, 5, 8, 0, 9, 15, 13]}, "mean_frequency_cm-1": 108, "mean_frequency_by_element_cm-1": {"Cu": 123, "Au": 53, "In": 114, "Te": 115}, "debye_temperature_of_the_mean_frequency_K": 207, "widest_gap_cm-1": 10, "branch_groups": [{"branches": 12, "range_cm-1": [0, 115], "kinetic_energy_percent": {"Te": 42, "In": 25, "Au": 23, "Cu": 11}}, {"branches": 3, "range_cm-1": [124, 142], "kinetic_energy_percent": {"Te": 89}}, {"branches": 9, "range_cm-1": [152, 178], "kinetic_energy_percent": {"Te": 48, "In": 33, "Cu": 18}}], "zero_point_energy_meV_per_atom": 20.1, "vibrational_free_energy_meV_per_atom": {"50 K": 18, "100 K": 10, "200 K": -21, "298 K": -64, "600 K": -239, "1000 K": -530}, "vibrational_entropy_J_per_K_mol_atoms": {"50 K": 10.1, "100 K": 21.5, "200 K": 36.8, "298 K": 46.3, "600 K": 63.5, "1000 K": 76.2}, "isochoric_heat_capacity_J_per_K_mol_atoms": {"50 K": 12.6, "100 K": 19.9, "200 K": 23.5, "298 K": 24.2, "600 K": 24.8, "1000 K": 24.9}, "isochoric_specific_heat_at_298_K_J_per_g_K": 0.194, "mean_on_site_force_constant_N_per_m": {"Cu": 66, "Au": 50, "In": 110, "Te": 119}, "rms_displacement_along_one_axis_at_298_K_Å": {"Cu": 0.146, "Au": 0.188, "In": 0.128, "Te": 0.122}, "rms_displacement_along_one_axis_at_0_K_Å": {"Cu": 0.054, "Au": 0.049, "In": 0.044, "Te": 0.041}, "rms_displacement_by_axis_at_298_K_Å": {"Cu": {"c": 0.143, "perpendicular to c": 0.147}, "Au": {"c": 0.175, "perpendicular to c": 0.194}, "In": {"c": 0.127, "perpendicular to c": 0.128}, "Te": {"c": 0.125, "perpendicular to c": 0.121}}}, "structure": {"cell": {"a": 6.293, "c": 12.62}, "sites": [["Cu", "2a", 0, 0, 0], ["Au", "2c", 0, 0.5, 0.25], ["In", "2b", 0, 0, 0.5], ["In", "2d", 0, 0.5, 0.75], ["Te", "8g", 0.2267, 0.2386, 0.1202]], "relaxed_in": "r²SCAN+rVV10", "starting_structure": "a calculated one from the Open Quantum Materials Database"}, "ground_state": {"method": "r²SCAN+rVV10", "program": "dft", "energy_above_hull_meV_per_atom": 25, "magnetic_order": "none"}, "notes_on_the_results": {"notes": ["The zone's boundary is listed only where a wave doubles the cell. The softest mode there has 69% of its kinetic energy on Au and 24% on Te, and moves the atoms mostly perpendicular to c. Au moves furthest.", "It's calculated as a metal, without LO–TO splitting, so if the real crystal has a gap, the top of each band of modes may be too low."]}, "run_times": {"this_property": ["r²SCAN+rVV10 single point, 59 runs: from 17 s (8 atoms, 8×8×8 k-mesh) to 89 s (16 atoms, 256 k-points) on 16 vCPUs (AMD EPYC), summing to 61 min.", "phonopy, phonon spectrum and thermal properties from given force constants (8 atoms): 2 s on 4 vCPUs (AMD EPYC).", "phonopy, phonon density of states from given force constants (8 atoms): 2 s on 4 vCPUs (AMD EPYC).", "phonopy, phonon dispersion from given force constants (8 atoms): 2 s on 4 vCPUs (AMD EPYC).", "Together these used 16 vCPU-hours."]}}